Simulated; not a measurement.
{"formula": "PtCu4Au4", "space_group": "I4/mmm", "property": "plasma frequency and Fermi velocity", "method": {"name": "r²SCAN", "program": "The DFT code and BoltzTraP2 26.3.1", "known_error": "In our tests on 28 metals, its plasma frequencies missed the measured ones by 13% in the median and were mostly too high, most of all in the magnets Fe and FeSn, at 1.7 and 2.6 times the measured."}, "notes": ["BoltzTraP2 interpolated the bands from 997 irreducible k-points. The sums over the Fermi surface are at 300 K, without spin–orbit coupling. The plasma frequency is Drude's, unscreened. All electrons are taken to have one mean free path λ, which isn't calculated. Correlations that make electrons heavier are left out."], "structure": {"cell": {"a": 8.486, "c": 3.68}, "sites": [["Pt", "2a", 0, 0, 0], ["Cu", "8h", 0.335, 0.335, 0], ["Au", "8i", 0.3208, 0, 0]], "relaxed_in": "r²SCAN", "starting_structure": "a calculated one from the Alexandria database"}, "values": {"plasma_frequency_eV": 6.18, "rms_fermi_velocity_1e5_m_per_s": 8.9, "resistivity_times_mean_free_path_1e-16_ohm_m2": 12.1, "lowest_plasma_frequency_eV": 6.16, "highest_plasma_frequency_eV": 6.21, "resistivity_times_mean_free_path_along_best_axis_1e-16_ohm_m2": 11.7, "resistivity_times_mean_free_path_along_worst_axis_1e-16_ohm_m2": 12.4}, "ground_state": {"method": "r²SCAN", "program": "dft", "energy_above_hull_meV_per_atom": 28, "magnetic_order": "none"}, "notes_on_the_results": {"notes": ["The plasma frequency is 6.16 eV in the ab plane and 6.21 along c, with a root mean square of 6.18. On their own k-mesh, these sums have 0.27 states per eV and atom at the Fermi level.", "The resistivity times λ is 12.4 × 10⁻¹⁶ Ω m² in the ab plane and 11.7 along c, with a harmonic mean of 12.1."]}, "run_times": {"this_property": ["r²SCAN single point with band energies (9 atoms, 375 k-points, bands at 78 k-points): 22 s on 4 vCPUs (AMD EPYC).", "r²SCAN single point with band energies, 7 runs (9 atoms, 375 k-points): from 12 s (bands at 159 k-points) to 19 s (bands at 383 k-points) on 16 vCPUs (AMD EPYC), summing to 1.8 min.", "BoltzTraP2, band interpolation and Boltzmann transport, 4 runs (9 atoms): from 11 s (6 bands, 78 irreducible k-points) to 17 s (6 bands, 997 irreducible k-points) on 4 vCPUs (AMD EPYC), summing to 55 s.", "Together these used 34 vCPU-minutes."]}}